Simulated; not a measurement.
{"formula": "BaH2I", "space_group": "Fmmm", "property": "electric field gradients and quadrupole couplings", "method": {"name": "r²SCAN+rVV10", "program": "dft", "known_error": "In our tests on 74 crystals, 83 quadrupole couplings of various elements lay typically 10% from the measured ones, and within 25% four times in five, though small ones can be far off."}, "notes": ["The gradients are for atoms at rest. Vzz is the tensor's principal value of largest size. A coupling is the size of eQVzz/h, for the isotope's tabulated quadrupole moment Q (Stone, IAEA, INDC(NDS)-0833, 2021). A site's number counts its element's sites in the structure's order.", "Spin–orbit coupling is left out, which can move the gradients at and beside I. In our tests it moved some heavy elements' by next to nothing, and Bi's in Bi₂Se₃ by over half.", "Our tests had no ²H.", "The remaining notes are on the crystal's structure and ground state.", "The gap in r²SCAN+rVV10 is typically 20 to 30% too narrow, by our tests."], "structure": {"cell": {"a": 6.484, "b": 6.503, "c": 19.403}, "sites": [["Ba", "8i", 0, 0, 0.1797], ["H", "8f", 0.25, 0.25, 0.25], ["H", "8g", 0.0578, 0, 0], ["I", "8i", 0, 0, 0.3936]], "relaxed_in": "r²SCAN+rVV10", "starting_structure": "a calculated one from the Alexandria database"}, "values": {"sites": {"Ba": {"Vzz_1e21_V_per_m2": 7.34, "asymmetry": 0.01, "isotope": "137Ba", "quadrupole_coupling_size_MHz": 41.9, "highest_NQR_line_MHz": 20.9}, "H1": {"Vzz_1e21_V_per_m2": -0.048, "asymmetry": 0.04, "isotope": "2H", "quadrupole_coupling_size_MHz": 0.0033, "highest_NQR_line_MHz": 0.0025}, "H2": {"Vzz_1e21_V_per_m2": 3.1, "asymmetry": 0.04, "isotope": "2H", "quadrupole_coupling_size_MHz": 0.214, "highest_NQR_line_MHz": 0.163}, "I": {"Vzz_1e21_V_per_m2": -5.12, "asymmetry": 0.2, "Vzz_axis": "along c", "isotope": "127I", "quadrupole_coupling_size_MHz": 85.2, "highest_NQR_line_MHz": 25.4}}}, "ground_state": {"method": "r²SCAN+rVV10", "program": "dft", "energy_above_hull_meV_per_atom": 31, "magnetic_order": "none"}, "notes_on_the_results": {"notes": ["By Löwdin's projections, I's p orbital along the axis of Vzz holds 1.82 electrons, and the two across it 1.77 each on average. These counts move charge from anions to cations, so they compare only between sites with like neighbours, and to about 0.03 electron. In our tests an imbalance of under 0.2 electron followed the gradient poorly.", "The remaining notes are on the crystal's structure and ground state.", "The crystal's relaxation began in space group Cm with 8 atoms in the primitive cell, and ended within 0.03 Å of the higher symmetry of space group Fmmm."]}, "run_times": {"this_property": ["r²SCAN+rVV10 single point with electric field gradients (8 atoms, 180 k-points): 40 s on 4 vCPUs (Intel Xeon).", "r²SCAN+rVV10 single point (8 atoms, 180 k-points): 56 s on 4 vCPUs (Intel Xeon).", "Together these used 6.4 vCPU-minutes."]}}